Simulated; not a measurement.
{"formula": "In3AlSb4", "space_group": "P-43m", "property": "core-level binding energy in X-ray photoemission", "of": {"line": "Sb 3d5/2"}, "method": {"name": "HSE06 without the valence electrons' spin–orbit coupling, with a core electron taken out of one atom in a supercell of 32 atoms, and the valence electrons relaxed (ΔSCF)", "program": "dft", "known_error": "In our tests without moments, this calculation in HSE06 put 15 measured lines of elements past Ti too low by 0.4 to 2.8 eV, so only differences between one element's crystals should be set against measurements."}, "notes": ["The hole leaves the supercell charged. The DFT code adds 0.15 eV for its periodic images, with the electrons' permittivity of 13.3 that it gives in r²SCAN.", "Counted from the valence band's top, an energy tells as much of that top as of the atom's charge, and a spectrum that is counted from the Fermi level would lie higher.", "If the valence band's top is mainly of the p states of Sb, spin–orbit coupling would raise it, and the energy with it, by tenths of an eV.", "The energies are the calculation's own, with no measured line to set their scale. In the supercell, the DFT code's search for a lower state of the electrons was off. Satellites, vibrations and surfaces are left out.", "The remaining notes are on the crystal's structure and ground state.", "Without spin–orbit coupling, a narrow gap in r²SCAN+rVV10 of a compound of Sb, Te, Hg or Tl can be too wide as well as too narrow.", "With spin–orbit coupling a gap in r²SCAN+rVV10 is usually too narrow, so it needn't be nearer the real one than the gap without."], "values": {"binding_energy_from_the_valence_band_top_eV": 524.67, "counted_from": "the valence band's top"}, "structure": {"cell": {"a": 6.427}, "sites": [["In", "3c", 0, 0.5, 0.5], ["Al", "1a", 0, 0, 0], ["Sb", "4e", 0.2415, 0.2415, 0.2415]], "relaxed_in": "r²SCAN+rVV10", "starting_structure": "an ordered model of a disordered alloy, made by putting other elements into a structure from the Materials Project or the Crystallography Open Database and relaxing it with the learned potential PET-OMat"}, "ground_state": {"method": "r²SCAN+rVV10", "program": "dft", "energy_above_hull_meV_per_atom": 6, "magnetic_order": "none"}, "notes_on_the_results": {"notes": ["The same calculation in plain r²SCAN gives 527.39 eV. Part of that difference is the core's own, and alike in all of the element's crystals.", "The remaining notes are on the crystal's structure and ground state.", "Another structure of this formula, one built by analogy with a form of In₃GaSb₄, in space group I-42m, lies 5 meV per atom below the crystal."]}, "run_times": {"this_property": ["HSE06 single point (8 atoms, 32 k-points): 14 s on 16 vCPUs (AMD EPYC).", "r²SCAN DFPT permittivity and Born charges with their ground state (8 atoms, 128 k-points, further k-points of its own for the field's response): 32 s on 16 vCPUs (AMD EPYC).", "pydefect, image-charge correction: 2 s on 4 vCPUs (AMD EPYC).", "HSE06 ΔSCF core-level binding energy from a ground state and a spin-polarised core-hole run (32 atoms, 2×2×2 k-mesh): 8.2 min on 32 vCPUs (AMD EPYC).", "r²SCAN+rVV10 single point (8 atoms, 32 k-points): 5 s on 4 vCPUs (AMD EPYC).", "r²SCAN single point (8 atoms, 32 k-points): 7 s on 4 vCPUs (AMD EPYC).", "r²SCAN ΔSCF core-level binding energy from a ground state and a spin-polarised core-hole run (32 atoms, 2×2×2 k-mesh): 40 s on 16 vCPUs (AMD EPYC).", "Together these used 4.8 vCPU-hours."]}}